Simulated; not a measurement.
{"formula": "Y4Al2O9", "space_group": "P2_1/c", "property": "vacancy", "of": {"defect": "Y vacancy", "site": ["Y", "4e", 0.1624, 0.621, 0.5845], "charge": 0}, "method": {"name": "r²SCAN supercell, relaxed in a fixed cell", "program": "our DFT code", "known_error": "In 25 pure metals the vacancy's energy was 0.3 eV from the measured one on average and up to 1.1 eV off, and five vacancies other than O's in compounds with a gap were 0.2 to 1.1 eV too low; no alloy or metallic compound was checked, and of magnetic compounds only two oxides, whose O vacancies were 0.3 and 0.9 eV too high."}, "notes": ["It is in a supercell of 120 atoms that repeats every 11.2 Å.", "In the compound the chemical potential of Y is at most its element's, and wherever it is lower, the vacancy costs less by as much.", "Only the neutral defect was calculated, though in a crystal with a gap a charged one may cost less.", "An element's sites are numbered in the order in which the structure lists them.", "The remaining notes are on the crystal's structure and ground state.", "The gap in r²SCAN is typically 20 to 30% too narrow, by our tests."], "caution": "Some of these results are doubtful; see the notes after them.", "values": {"formation_energy_with_its_atom_put_in_its_element_eV": 14.42, "the_same_with_no_atom_moved_eV": 16.15, "element_as": "hcp Y (space group P6_3/mmc, ferromagnetic in r²SCAN, unlike the real metal; the moments lower that metal by about 40 meV per Y atom)", "change_of_net_moment_muB": 1.0, "is_lower_by_another_search": true}, "structure": {"cell": {"a": 7.373, "b": 10.47, "c": 11.136, "beta": 108.53}, "sites": [["Y", "4e", 0.0232, 0.0956, 0.3064], ["Y", "4e", 0.1624, 0.621, 0.5845], ["Y", "4e", 0.3394, 0.1272, 0.9382], ["Y", "4e", 0.476, 0.6098, 0.2146], ["Al", "4e", 0.217, 0.1798, 0.6277], ["Al", "4e", 0.3459, 0.6777, 0.886], ["O", "4e", 0.0738, 0.2349, 0.4807], ["O", "4e", 0.0777, 0.506, 0.3932], ["O", "4e", 0.2115, 0.0171, 0.653], ["O", "4e", 0.2107, 0.7366, 0.2526], ["O", "4e", 0.2309, 0.2387, 0.2687], ["O", "4e", 0.304, 0.5185, 0.8389], ["O", "4e", 0.3628, 0.731, 0.0378], ["O", "4e", 0.4334, 0.2391, 0.6163], ["O", "4e", 0.436, 0.5074, 0.608]], "relaxed_in": "r²SCAN", "starting_structure": "a measured one from the Crystallography Open Database"}, "ground_state": {"method": "r²SCAN", "program": "our DFT code", "energy_above_hull_meV_per_atom": 20, "magnetic_order": "none"}, "notes_on_the_results": {"notes": ["Of the sites that DFT relaxed, the cheapest is Y2.", "Relaxing moves the nearest atoms: 6 O by between 0.04 Å inwards and 0.33 Å outwards. That counts only the distance from the site, and the whole move is up to 1.05 Å. The distances that shorten by 0.4 Å or more, to under 3.6 Å, are 1 O–O from 3.16 to 1.47 Å, 1 O–Y from 4.03 to 3.35 Å, 1 O–Y from 4.16 to 3.44 Å, 1 Al–O from 3.88 to 2.91 Å, 1 Al–O from 4.12 to 2.99 Å, 1 O–O from 3.41 to 3.00 Å and 2 more, which may include new bonds. One further O atom moves by 0.6 Å.", "The crystal's gap in r²SCAN is 5.04 eV, and the vacancy leaves 2.0 electrons in it, about 0.4 eV above the valence band, and 1.0 empty states in it, about 1.0 eV above the valence band, and 2.0 empty states in it, about 4.5 eV above the valence band. Further filled levels lie up to about 0.2 eV above the valence band.", "Many real oxides, nitrides and halides trap a hole on one or two anions beside a cation's vacancy, and a functional without exact exchange tends to spread it. So such a vacancy's empty levels may lie much deeper in the gap, and nothing here shows that it is a shallow acceptor.", "A learned potential (PET-OMat) gave DFT its first guesses. It also pushed the atoms around this vacancy to look for other minima, and the lowest that it reached in that way led DFT to the form that counts. Such a search can miss a still lower one. 12 further starting structures for DFT, on three of the sites, had a new bond between two of the vacancy's anions. Those gave no clearly lower form. Also relaxed: Y2 from a starting structure with bonded anions, 0.13 eV higher (its largest move is O's 1.78 Å, its shortest new contact is O–O at 1.35 Å and its highest filled level lies about 0.5 eV above the valence band); Y2 from a starting structure with bonded anions, 0.25 eV higher (its largest move is O's 1.89 Å, its shortest new contact is O–O at 1.35 Å and its highest filled level lies about 0.5 eV above the valence band); Y3 from a starting structure with bonded anions, 0.27 eV higher (its largest move is O's 1.85 Å, its shortest new contact is O–O at 1.50 Å and its highest filled level lies about 0.4 eV above the valence band); Y3 from its first guess, 0.30 eV higher; Y4 from a starting structure with bonded anions, 0.31 eV higher; Y2 from its first guess, 0.57 eV higher; Y2 from a starting structure with bonded anions, 0.60 eV higher; Y3 from a starting structure with bonded anions, 0.62 eV higher; Y4 from its first guess, 0.69 eV higher; Y4 from a starting structure with bonded anions, 1.13 eV higher; Y2 from a starting structure with bonded anions, 1.17 eV higher; Y3 from a starting structure with bonded anions, 1.52 eV higher; and 2 more. A further site was relaxed only with that potential, which can't rule out Y1.", "Our separate study of its charges, by VASP in the same functional, gave the neutral vacancy 13.98 eV against its element. So a lower form may have been missed here, though that study's supercell and single k-point may account for a few tenths of an eV."]}, "run_times": {"this_property": ["The learned potential PET-OMat, relaxations of a supercell with a vacancy (119 atoms, 4 defect positions): 5.3 min on 16 vCPUs (AMD EPYC).", "Our DFT code, r²SCAN relaxation in a fixed cell, 39 runs (5 k-points): from 55 s (119 atoms, 6 steps) to 5.5 min (119 atoms, spin-polarised, 14 steps) on 16 vCPUs, summing to 1.7 h.", "Our DFT code, r²SCAN single point, 53 runs: from 14 s (60 atoms, 10 k-points) to 4.6 min (119 atoms, 5 k-points, spin-polarised) on 16 vCPUs, summing to 77 min.", "Together these used 50 vCPU-hours.", "Its runs, timed or not, include those on the perfect crystal, but not any shared ones behind its element's energy."]}}